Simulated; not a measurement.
{"formula": "LaGeSb", "space_group": "Cmcm", "property": "Mössbauer parameters", "of": {"nucleus": "121Sb"}, "method": {"name": "r²SCAN+rVV10", "program": "dft", "known_error": "In our tests its isomer shifts missed 16 measured ones by 0.5 mm/s on average, and its quadrupole couplings missed 83 measured ones of various elements, three of them Sb's, by 10% in the median."}, "notes": ["The parameters are for atoms at rest. Velocities are for the γ ray of 37.13 keV. The coupling is eQVzz, for the ground level's tabulated quadrupole moment Q of −543 mb (Stone, IAEA, INDC(NDS)-0833, 2021).", "The isomer shift is against InSb, from the density at the nucleus by a straight line that is fitted to the measured shifts of 16 sites. In our tests that line put InSb itself at +0.47 mm/s, and not at zero. How well it ranks similar crystals hasn't been tested.", "Spin–orbit coupling is left out, which can move the gradients at and beside Sb. In our tests it moved some heavy elements' by next to nothing, and Bi's in Bi₂Se₃ by over half."], "structure": {"cell": {"a": 4.423, "b": 17.733, "c": 4.132}, "sites": [["La", "4c", 0, 0.1018, 0.25], ["Ge", "4c", 0, 0.4564, 0.25], ["Sb", "4c", 0, 0.748, 0.25]], "relaxed_in": "r²SCAN+rVV10", "starting_structure": "a calculated one, made by putting other elements into a structure from the Materials Project or the Crystallography Open Database and relaxing it with the learned potential PET-OMat"}, "values": {"sites": {"Sb": {"isomer_shift_mm_per_s": -0.97, "quadrupole_coupling_mm_per_s": 17.54, "Vzz_1e21_V_per_m2": -40.0, "asymmetry": 0.15, "Vzz_axis": "along b"}}}, "ground_state": {"method": "r²SCAN+rVV10", "program": "dft", "energy_above_hull_meV_per_atom": 66, "magnetic_order": "none"}, "notes_on_the_results": {"notes": ["By Löwdin's projections, Sb's valence shell holds 1.64 s and 3.37 p electrons, of which the p orbital along the axis of Vzz holds 1.38 electrons, and the two across it 0.99 each on average. These counts move charge from anions to cations, so they compare only between sites with like neighbours, and to about 0.03 electron. In our tests such counts followed large changes of a gradient, but not always those of about 10%. In a few test crystals an s electron was worth about −19 mm/s of shift, and a p electron +1."]}, "run_times": {"this_property": ["r²SCAN+rVV10 single point with electric field gradients, 2 runs (6 atoms): 11 s (1,152 k-points) and 18 s (2,500 k-points) on 16 vCPUs (AMD EPYC).", "r²SCAN+rVV10 single point (6 atoms, 512 k-points): 21 s on 4 vCPUs (AMD EPYC).", "Together these used 9.1 vCPU-minutes."]}}